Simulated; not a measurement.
{"formula": "Nb2O2F3", "space_group": "C2/c", "property": "electric field gradients and quadrupole couplings", "method": {"name": "r²SCAN", "program": "dft", "known_error": "In our tests on 74 crystals, none a known magnet or with a U, 83 quadrupole couplings lay typically 10% from the measured ones, but small ones can be far off, and in four salts with nearly degenerate d orbitals Fe's Mössbauer splittings were mostly 1.6 to 3 times too large."}, "notes": ["The gradients are for atoms at rest. Vzz is the tensor's principal value of largest size. A coupling is the size of eQVzz/h, for the isotope's tabulated quadrupole moment Q (Stone, IAEA, INDC(NDS)-0833, 2021). A site's number counts its element's sites in the structure's order.", "The gradients are those of the magnetic state, whose order, uneven filling of the orbitals or slight distortion can give a site a gradient or an asymmetry that the structure's symmetry forbids. Where it makes a site's atoms differ, the largest is given. An NQR line leaves out the hyperfine field of that order, which would split it.", "The remaining notes are on the crystal's structure and ground state.", "r²SCAN can choose the wrong magnetic order, or give one to a crystal that really has none."], "caution": "Some of these results are doubtful; see the notes after them.", "values": {"sites": {"Nb": {"Vzz_1e21_V_per_m2": -4.8, "asymmetry": 0.93, "Vzz_axis": "at 79° to its shortest bond (to O)", "isotope": "93Nb", "quadrupole_coupling_size_MHz": 37.1, "highest_NQR_line_MHz": 5.73}, "O": {"Vzz_1e21_V_per_m2": 1.43, "asymmetry": 0.48, "isotope": "17O", "quadrupole_coupling_size_MHz": 0.887, "highest_NQR_line_MHz": 0.256}, "F1": {"Vzz_1e21_V_per_m2": 8.77, "asymmetry": 0.42}, "F2": {"Vzz_1e21_V_per_m2": 7.35, "asymmetry": 0.21}}}, "structure": {"cell": {"a": 12.984, "b": 5.188, "c": 5.721, "beta": 110.3}, "sites": [["Nb", "8f", 0.1599, 0.2453, 0.3134], ["O", "8f", 0.2007, 0.0411, 0.6403], ["F", "4e", 0, 0.1087, 0.25], ["F", "8f", 0.103, 0.4498, 0.9705]], "relaxed_in": "r²SCAN", "starting_structure": "a measured one from the Crystallography Open Database"}, "ground_state": {"method": "r²SCAN", "program": "dft", "energy_above_hull_meV_per_atom": 0, "magnetic_order": "antiferromagnetic", "kind_of_order_is_decided_in_this_method": false}, "notes_on_the_results": {"notes": ["By Löwdin's projections, Nb's d orbitals hold 3.26 electrons, and dxy + dx²−y² − (dxz + dyz)/2 − dz² is −0.51, with z along the axis of Vzz. These counts move charge from anions to cations, so they compare only between sites with like neighbours, and to about 0.03 electron. A positive imbalance makes Vzz more positive, but uneven p orbitals, which aren't counted, often outweigh it.", "Where the asymmetry is near 1, Vzz's sign and axis say little.", "The remaining notes are on the crystal's structure and ground state.", "The magnetic order is undecided, since the lowest states are too close to rank with confidence.", "The gap depends on the order: in r²SCAN and on the same k-points, another state, with a net moment of 1.0 μB per formula unit, has a gap that is 0.07 eV narrower.", "In r²SCAN, a gap as narrow as this crystal's is often half the real one, or less."]}, "run_times": {"this_property": ["r²SCAN single point with electric field gradients (28 atoms, 120 k-points, spin-polarised): 55 s on 16 vCPUs (Intel Xeon).", "r²SCAN single point (28 atoms, 120 k-points, spin-polarised): 40 s on 16 vCPUs (AMD EPYC).", "Together these used 25 vCPU-minutes."]}}